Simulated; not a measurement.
{"formula": "V5W2Fe", "space_group": "I4/mmm", "property": "magnetic ground state among collinear orders", "method": {"name": "r²SCAN", "program": "dft", "known_error": "On metals of V to Ni other than oxides and halides in our tests, it told rightly whether a magnet has a net moment or is an antiferromagnet in 82 of 96, made strong magnets' net moments 14% too large on average, and gave moments to 13 of 22 that have no magnetic order. Its competing phases and elements may have used any of our builds. Put on one zero, their energies agreed within 0.13 meV per atom in nine of ten, but about one magnetic run in fifty ended in another state."}, "notes": ["The moments are spins alone, and a site's is that within a sphere whose radius is about 0.4 of its atom's shortest bond.", "A label such as V1 counts that element's sites, in the structure's order.", "The values with spin–orbit coupling rest on a further run, with no atom moved and the spins started along c. All the others leave it out.", "r²SCAN puts the magnetic metals Cr, Fe and Co too low in energy beside many of their compounds, so one that has been made can seem unstable, most of all where that element is among its competing phases.", "Plain r²SCAN's moments in the antiferromagnetic metals that we tested were about right where the measured ones are large, but 1 to 2 μB too high where those are about 2 μB or less. Plain r²SCAN also gives moments, small or large, to many metals that have no magnetic order."], "caution": "Some of these results are doubtful; see the notes after them.", "values": {"magnetic_order": "antiferromagnetic", "kind_of_order_is_decided_in_this_method": true, "net_moment_μB_per_formula_unit": 0.0, "site_moments_μB": {"V1": [1.01, -1.01], "V2": [0.75, -0.75], "Fe": [2.07, -2.07]}, "with_spin_orbit": {"sizes_of_spin_moments_μB": {"V": {"from": 0.74, "to": 1.01}, "Fe": 2.06}}, "without_it_on_the_same_k_points": {"sizes_of_spin_moments_μB": {"V": {"from": 0.75, "to": 1.01}, "Fe": 2.06}}, "list_of_orders": [{"order": "the ground state's order (spins opposed in all of the V1–V2 pairs at 2.58 Å, all of the Fe–V2 pairs at 2.58 Å, all of the V2–V2 pairs at 3.08 Å and none of the Fe–Fe pairs at 4.26 Å)", "energy_meV_per_magnetic_atom": -10.4}, {"order": "parallel spins on Fe with V2 opposed (0.5 μB on V)", "energy_meV_per_magnetic_atom": 0}, {"order": "spins opposed in all of the Fe–V2 pairs at 2.58 Å and half of the Fe–Fe pairs at 4.26 Å (0.3 μB on only 2/5 of the V and 1.3 μB on Fe)", "energy_meV_per_magnetic_atom": 10.3}]}, "structure": {"cell": {"a": 4.271, "c": 12.04}, "sites": [["V", "2a", 0, 0, 0], ["V", "8g", 0, 0.5, 0.1224], ["W", "4e", 0, 0, 0.2478], ["Fe", "2b", 0, 0, 0.5]], "relaxed_in": "r²SCAN", "starting_structure": "a calculated one from the Alexandria database"}, "ground_state": {"method": "r²SCAN", "program": "dft", "energy_above_hull_meV_per_atom": 37}, "notes_on_the_results": {"notes": ["By their coarse meshes of k-points, the list's energies can be several meV off.", "Spins are opposed in all of the Fe–V2 pairs at 2.59 Å and in all of the V1–V2 pairs at 2.59 Å. The spins form alternating (001) layers, 1.5 to 3.1 Å apart.", "This is the lowest state found from 34 collinear starts. The list's distances and energies, per V or Fe atom, are from rougher runs with fewer k-points, on the structure relaxed from parallel spins. With the two compared states relaxed and with the full k-points, this state lies 9.5 meV per V or Fe atom below the state whose large Fe spins are parallel. The list leaves out further states, from +11.4 up."]}}